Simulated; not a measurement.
{"formula": "Ta2Mn3Ge", "space_group": "P6_3/mmc", "property": "orbital make-up of the electronic states", "method": {"name": "r²SCAN, with Löwdin's projections of the states", "program": "our DFT code", "known_error": "In our tests on 61 crystals, our DFT code and VASP agreed within 0.05 eV on a centre and 1 point on a share nine times in ten, but another choice of orbitals often changes a share by 10 to 60% of itself, and typically moves a centre by 0.1 eV, or by 0.3 for an early metal's d and 0.7 for a metal's p."}, "notes": ["Our DFT code projects the states on free atoms' orbitals, made orthogonal by Löwdin's method, and our own script averages over energy, so counts and shares are approximate.", "A shell's centre is the mean energy of the middle 80% of its filled states, over all its element's atoms, and its marks are the means around their 10% and 90% points. Its count includes its share of the bonds, so a formally empty shell has one too.", "Energies are from the Fermi level, and states are counted down to −12 eV, or −17 for Ta 5d, Ge 4s and Ge 4p. A shell may have gaps between its marks, so its centre is a mean and needn't be a level. Weight in a distant band can pull a mark far out, and the centre too.", "Densities of states are of both spins, and are converged to about 5%, except beside narrow peaks and in dips. Those at the Fermi level are averaged over about 0.1 eV, so beside a steep edge they take in its tail.", "The rest of the states lies in shells that aren't named, such as most elements' outer s, or in no orbital, as between the atoms. Most metals' empty p shells aren't projected on, so their neighbours' counts and shares take in part of that weight.", "These states are calculated without spin–orbit coupling, which would split Ta 5d.", "The remaining notes are on the crystal's structure and ground state.", "r²SCAN can give a metal moments that are too large, or that the real one lacks, and can choose the wrong order."], "values": {"filled_shells": {"Ta 5d": {"electrons_per_atom": 4.1, "centre_eV": -2.35, "lower_mark_eV": -5.0, "upper_mark_eV": -0.7}, "Mn 3d": {"electrons_per_atom": 5.9, "centre_eV": -2.02, "lower_mark_eV": -4.1, "upper_mark_eV": -0.6}, "Ge 4s": {"electrons_per_atom": 1.3, "centre_eV": -9.95, "lower_mark_eV": -10.9, "upper_mark_eV": -4.6}, "Ge 4p": {"electrons_per_atom": 3.2, "centre_eV": -4.2, "lower_mark_eV": -6.3, "upper_mark_eV": -1.3}}, "states_at_the_fermi_level_per_eV_per_atom": 0.75, "mean_states_per_eV_per_atom_in_ranges_from_the_fermi_level": {"−1.5 to 0 eV": 1.19, "−0.3 to 0 eV": 0.68, "0 to 0.3 eV": 0.64, "0 to 1.5 eV": 0.68}, "shares_at_the_fermi_level_percent": {"Mn 3d": 53, "Ta 5d": 30, "Ge 4p": 5, "Ge 4s": 1, "the rest": 12}, "states_at_the_fermi_level_per_eV_per_atom_of_its_element": {"Ta 5d": 0.68, "Mn 3d": 0.79, "Ge 4s": 0.043, "Ge 4p": 0.21}}, "structure": {"cell": {"a": 4.943, "c": 7.903}, "sites": [["Ta", "4f", "1/3", "2/3", 0.0651], ["Mn", "6h", 0.8279, 0.6558, 0.25], ["Ge", "2a", 0, 0, 0]], "relaxed_in": "r²SCAN", "starting_structure": "a calculated one, made by putting other elements into a structure from the Materials Project or the Crystallography Open Database and relaxing it with the learned potential PET-OMat"}, "ground_state": {"method": "r²SCAN", "program": "our DFT code", "energy_above_hull_meV_per_atom": 0, "magnetic_order": "antiferromagnetic"}, "notes_on_the_results": {"notes": ["Within 1.5 eV of the Fermi level the density of states, per eV and atom and averaged over about 0.1 eV, is highest (1.75) at −1.15 eV. Within 1.5 eV of the Fermi level it is lowest (0.44) at +0.55 eV."]}, "run_times": {"this_property": ["Our DFT code, r²SCAN single point with density of states (12 atoms, 320 k-points, 2,025-point k-mesh for the density of states, spin-polarised): 62 s on 16 vCPUs (AMD EPYC)."]}}